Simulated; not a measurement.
{"formula": "CaZn3O4", "space_group": "Cm", "property": "point defect", "of": {"defect": "O vacancy", "site": ["O", "2a", 0.3087, 0, 0.2922]}, "method": {"name": "DD-RSH-CAM supercell at one k-point, with the atoms held where r²SCAN left them after a search in PBEsol, and corrected for its size", "program": "VASP 6.6.1, with our DFT code for the band gap and the permittivities, and pydefect 0.10.1 for the correction", "known_error": "Seven anion vacancies' levels were 0.2 eV from measured ones on average."}, "notes": ["In our tests on nine oxides of Zn, Cd or main-group metals, DD-RSH-CAM's gap was always wider than the measured one, by 0.7 eV on average. So this gap may be too wide, and levels may lie nearer one edge or both than is given.", "The remaining notes are on the crystal's structure and ground state.", "The gap of an oxide of Zn, Cd, In or tetravalent Sn in r²SCAN is often half the real one."], "caution": "Some of these results are doubtful; see the notes after them.", "structure": {"cell": {"a": 12.103, "b": 3.374, "c": 5.784, "beta": 117.89}, "sites": [["Ca", "2a", 0, 0, 0], ["Zn", "2a", 0.2402, 0, 0.8913], ["Zn", "2a", 0.5006, 0, 0.4877], ["Zn", "2a", 0.7557, 0, 0.4133], ["O", "2a", 0.0552, 0, 0.6887], ["O", "2a", 0.3087, 0, 0.2922], ["O", "2a", 0.5742, 0, 0.2545], ["O", "2a", 0.7935, 0, 0.7895]], "relaxed_in": "r²SCAN", "starting_structure": "a calculated one from the Alexandria database"}, "values": {"host_band_gap_eV": 4.51, "stable_charges": [2, 0], "further_charges_may_be_stable": true, "transition_levels": [{"charges": "+2/0", "above_valence_band_eV": 3.76, "below_conduction_band_eV": 0.76}]}, "ground_state": {"method": "r²SCAN", "program": "our DFT code", "energy_above_hull_meV_per_atom": 100, "magnetic_order": "none"}, "notes_on_the_results": {"notes": ["Charges from +2 to 0 were calculated, in a supercell of 72 atoms whose images lie 10.1 Å apart. There, at one mean-value k-point, away from Γ, VASP relaxed nine defect structures with PBEsol, and then, with r²SCAN, the best at each charge that the defect held. A relaxation stops, often at its first step in the second functional, once it is predicted to gain under 4 meV more in the first or 8 meV in the second, and that gain is counted. One that runs out of steps may have up to 50 meV left. The size correction (after Kumagai and Oba) uses a static permittivity of 8.8 to 9.5 by axis. Of three sites it is on the one that is lowest at a charge of +2, by 0.92 and 1.15 eV in PBEsol. Its other charges were started only there, and on another site its levels may differ. Of the four sites that O has, only three were calculated.", "VASP then ran DD-RSH-CAM on two of the defect's structures and on the perfect cell, with the atoms held. Those are the states that were stable in r²SCAN or might become so, and the hybrid hasn't tested any other charge. The valence-band top is the perfect cell's highest level, moved by r²SCAN's step from its k-point to the true top, and the gap of 4.5 eV is DD-RSH-CAM's by our DFT code. DD-RSH-CAM's share of exact exchange falls from 100% at short range to 25% at long range, which is the inverse of the crystal's electronic permittivity, and is half way between at 0.3 Å.", "As the Fermi level rises through the gap, the defect's charge goes from +2 to 0. (+2/0) lies 3.76 eV above the valence-band top and 0.76 eV below the conduction-band bottom. It takes more than one electron at once (negative U), and there the charge +1 lies 0.59 eV higher by a hydrogen-like estimate. No negative state was found to be stable in the gap.", "Counting from the valence-band top, the study from r²SCAN's energies, in HSE06's gap of 3.0 eV, has (+2/0) at 2.52 eV. That puts (+2/0) 0.50 eV below HSE06's conduction-band bottom.", "At a charge of +2, its 4 nearest Zn (at first 2.05 Å away) move about 0.65 Å outwards. At a charge of 0, its 4 nearest Zn (at first 2.05 Å away) move by up to 0.4 Å outwards and 0.2 Å inwards.", "No run was made at a negative charge, since the search stops where PBEsol shows no level of the defect's own for more electrons, so such a state isn't ruled out.", "The remaining notes are on the crystal's structure and ground state.", "Learned potentials relaxed some other structures of this formula and put them higher, and DFT didn't calculate them, so one may still be lower."]}, "run_times": {"this_property": ["Our DFT code, r²SCAN DFPT permittivity and Born charges with their ground state (8 atoms, 135 k-points, further k-points of its own for the field's response): 22 s on 16 vCPUs (AMD EPYC).", "Our DFT code, RPA@r²SCAN dielectric matrix at one q-point with its ground state (8 atoms, 6 k-points, 937 empty bands, 150 eV screening cutoff): 16 s on 16 vCPUs (AMD EPYC).", "Our DFT code, DD-RSH-CAM single point (8 atoms, 108 k-points): 52 s on 16 vCPUs (AMD EPYC).", "Our DFT code, DD-RSH-CAM's screened stand-in single point with band energies (8 atoms, 108 k-points, bands at 1 k-point): 54 s on 16 vCPUs (AMD EPYC).", "Our DFT code, r²SCAN single point (8 atoms, 96 k-points): 8 s on 4 vCPUs (AMD EPYC).", "Our DFT code, HSE06 single point with band energies (8 atoms, 108 k-points, bands at 1 k-point): 39 s on 16 vCPUs (AMD EPYC).", "Our DFT code, r²SCAN single point with band energies (8 atoms, 225 k-points, bands at 4 k-points): 11 s on 4 vCPUs (AMD EPYC).", "Our DFT code, r²SCAN DFPT Γ-point phonons, permittivity and Born charges with their ground state (8 atoms, 135 k-points, further k-points of its own for the field's response): 37 s on 16 vCPUs (AMD EPYC).", "pydefect, finite-size charge corrections, 8 runs: 1 to 2 s each on 4 vCPUs (Intel Xeon), summing to 14 s.", "Its runs, timed or not, include those on the perfect crystal, and the semilocal search for the defect's structures."]}}